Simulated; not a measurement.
{"formula": "KIrAsO6", "space_group": "P312", "property": "altermagnetism and spin splitting", "method": {"name": "r²SCAN", "program": "dft", "known_error": "Its classing of a given order agreed with a second analysis for all 137 antiferromagnets in our tests, so it is as sure as the calculated order and structure."}, "notes": ["These values belong to the calculated collinear order, which may well not be the real one, and another order would have others.", "The values leave out spin–orbit coupling.", "The remaining notes are on the crystal's structure and ground state.", "The magnetic orders were compared without spin–orbit coupling, which is strong on Ir, and can change which is lowest.", "r²SCAN can choose the wrong magnetic order, or give one to a crystal that really has none."], "caution": "The crystal's structure or ground state is in some doubt; see the notes after the results.", "structure": {"cell": {"a": 5.017, "c": 6.02}, "sites": [["K", "1a", 0, 0, 0], ["Ir", "1d", "1/3", "2/3", 0.5], ["As", "1f", "2/3", "1/3", 0.5], ["O", "6l", 0.3817, 0.0122, 0.3277]], "relaxed_in": "r²SCAN", "starting_structure": "a calculated one from the Alexandria database"}, "values": {"is_altermagnet": false, "largest_spin_moment_within_a_sphere_μB": 1.02}, "ground_state": {"method": "r²SCAN", "program": "dft", "energy_above_hull_meV_per_atom": 54, "magnetic_order": "antiferromagnetic", "kind_of_order_is_decided_in_this_method": false}, "notes_on_the_results": {"notes": ["In the calculated order, spins are opposed in 2/3 of the Ir–Ir pairs at 5.02 Å and in none at 6.02 Å. The real crystal's pattern can be another.", "It isn't an altermagnet, since a translation takes one spin's atoms to the other's, which makes the two spins' bands the same at every k-point. None of the orders that were searched is one.", "The remaining notes are on the crystal's structure and ground state.", "The magnetic order is undecided, since the states that were compared may fill their orbitals differently.", "Without a U, the gap in r²SCAN of a compound with moments on an open d shell can be several times too narrow."]}}